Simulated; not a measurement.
{"formula": "C3H7O5P", "space_group": "P2_1/c", "property": "Bader charges", "method": {"name": "r²SCAN+rVV10, with Bader's analysis of the density", "program": "our DFT code", "known_error": "In our tests on over 100 crystals, our DFT code's and VASP's mean charges of an element differed by 0.01 e in the median, and by about 0.3 e at most, in perchlorates, where our DFT code's match a calculation with all the electrons."}, "notes": ["Sites are numbered by element in the order of the structure's list, and are given only where an element's atoms differ by 0.05 e or more.", "A Bader charge is not an oxidation state: in a salt it's usually smaller, and in an alloy it also counts how the atoms share the space.", "Our own script averages the atoms' charges, and gives any maximum of the density on a bond between two like atoms of a non-metal or metalloid to those atoms.", "The remaining notes are on the crystal's structure and ground state.", "In a crystal of molecules, the gap in r²SCAN+rVV10 was typically 35 to 45% narrower than by G₀W₀ in our tests."], "structure": {"cell": {"a": 5.815, "b": 5.153, "c": 19.462, "beta": 103.31}, "sites": [["C", "4e", 0.047, 0.2148, 0.4432], ["C", "4e", 0.0677, -0.0065, 0.395], ["C", "4e", 0.3203, 0.5764, 0.8936], ["H", "4e", 0.0297, 0.1709, 0.5903], ["H", "4e", 0.0358, 0.5519, 0.1571], ["H", "4e", 0.049, 0.4455, 0.288], ["H", "4e", 0.1849, 0.5758, 0.5261], ["H", "4e", 0.3453, 0.0706, 0.2091], ["H", "4e", 0.4081, 0.6885, 0.9399], ["H", "4e", 0.4253, 0.0985, 0.3924], ["P", "4e", 0.3309, 0.756, 0.8161], ["O", "4e", 0.1742, 0.7315, 0.5569], ["O", "4e", 0.2123, 0.473, 0.3186], ["O", "4e", 0.2165, 0.1657, 0.9785], ["O", "4e", 0.2137, 0.6112, 0.7496], ["O", "4e", 0.4014, 0.198, 0.1768]], "relaxed_in": "r²SCAN+rVV10", "starting_structure": "a measured one from the Crystallography Open Database"}, "values": {"mean_charges_e": {"C": 0.31, "H": 0.34, "P": 3.66, "O": -1.39}, "charges_of_unlike_sites_e": {"C1": 1.66, "C2": 0.01, "C3": -0.73, "H1": 0.07, "H2": 0.08, "H3": 0.68, "H4": 0.65, "H5": 0.68, "H6": 0.09, "H7": 0.11, "O1": -1.23, "O2": -1.48, "O3": -1.25, "O4": -1.53, "O5": -1.48}, "mean_basin_volumes_Å3": {"C": 7.8, "H": 3.9, "P": 3.5, "O": 17.4}}, "ground_state": {"method": "r²SCAN+rVV10", "program": "our DFT code", "energy_above_hull_meV_per_atom": 93, "magnetic_order": "none"}, "notes_on_the_results": {"notes": ["The remaining notes are on the crystal's structure and ground state.", "Its volume ends 7% smaller than in the measured structure from which it began. The calculation leaves out thermal and zero-point expansion."]}, "run_times": {"this_property": ["Our DFT code, r²SCAN+rVV10 single point with Bader charges (64 atoms, 72 k-points): 40 s on 16 vCPUs (Intel Xeon)."]}}